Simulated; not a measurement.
{"material": "amorphous SiO₂/largely crystalline HfO₂ with an oxide layer of 75% V and 25% Ta", "family": "dipole layers between amorphous silica and largely crystalline hafnia", "design": {"dopant": "Ta", "codopant": "V", "share": 75}, "added_cations_1e14_per_cm2": {"Ta": 1.81, "V": 5.44}, "method": "Learned potentials made this structure. NEP89 quenched the two films, and PET-MAD relaxed them, and then, with every mass set to 25 u, melted the middle of the stack at 5000 K, held it at 3200 K for 4.5 ps, cooled it to 1400 K in 9 ps and then to 100 K, and relaxed it. r²SCAN at 500 eV (PAW, Γ point, dipole correction) then relaxed it for up to 12 steps, towards 0.12 eV/Å. Atoms tagged 0 stayed where the potentials put them, and those tagged 2 moved as one body. The undoped stacks' and crystalline oxides' values were calculated beforehand in the DFT code, with the same PAW files. A threshold shift is the vacuum step of a blank, which is the same stack with a layer of HfO₂, less this stack's.", "check_against_measurements": "This method missed its check: for six elements, differences between mean shifts were 0.32 V off, where 0.25 was allowed and predicting no change gives 0.44. That supports a large change's direction, and not its size. The other quantities are unchecked. No measured shift was compared for V.", "limits": "There is no silicon channel, gate metal or fixed charge, and the layer was put at the interface by hand. The potentials have no explicit long-range electrostatics. PET-MAD's energies favour large dipoles more than r²SCAN's do, so it probably exaggerates differences between layers. The slab's free faces can set its gap. The melt's height is fixed by an assumed volume for each oxide, which the added thickness mostly repeats.", "note": "This is one small glass. Its step scatters from glass to glass by 0.6 to 1.2 V, depending on the layer, so only the mean of many is a prediction. A state's shares are as the DFT code divides it among the atoms, and another division would give other shares.", "zero_of_the_shifts": "The blank only adds HfO₂ to HfO₂, which should shift nothing, yet its vacuum step lies 0.26 ± 0.05 V from that of the stack with no layer, for an unknown cause. So the zero of these shifts is unsure by about that much, and those from the blank were mostly more negative than the measured ones.", "threshold_shift_of_all_cells_V": {"mean": -0.383, "standard_error": 0.068, "cells": 124, "mean_from_the_stack_with_no_layer": -0.123}, "r2SCAN": {"vacuum_step_hafnia_less_silica_eV": -1.362, "slab_gap_eV": 1.945, "highest_filled_state_shares": {"O": 0.95, "Si": 0.0, "Hf": 0.04, "V": 0.01, "Ta": 0.0}, "lowest_empty_state_shares": {"O": 0.25, "Si": 0.0, "Hf": 0.04, "V": 0.71, "Ta": 0.0}, "threshold_shift_V": -0.264, "largest_force_left_eV_per_angstrom": 0.108, "dopants": {"Ta": {"effective_coordination_number": 5.67, "oxygen_bond_angstrom": 1.981, "share_of_its_oxygens_on_Si": 0.08, "share_of_its_oxygens_on_Hf": 0.69}, "V": {"effective_coordination_number": 3.9, "oxygen_bond_angstrom": 1.722, "share_of_its_oxygens_on_Si": 0.12, "share_of_its_oxygens_on_Hf": 0.64}}, "Si_O_Si_bridges": 45, "oxygens_on_one_Si": 6, "O_O_bonds": 0}, "structure_from_the_learned_potentials": {"cell_angstrom": [10.5, 10.5, 30.0], "elements": "O O O Si O Si Si Si O O O O O O Si O Si Si O O O O O O Si O Si O O Si Si Si O Si O O O Si Si O O O O O O O O Si O O O Si O Si O O O O O O Si O Si O Si O Si O Si O Si O O O O O O O Hf O O O O O O Hf Hf Hf O Hf O Hf O O Hf O O O O O O O O O O Hf O O Hf O O O O Hf O Hf Hf O O O O Hf O Hf O O Hf O O O Hf Hf O O Hf Hf Hf Hf O Hf Hf O O Hf O O O O V O O O O O V O O V O V O Ta O V O V Ta O O O O O", "tags": "1010001111111110011110001100010101011111001110111010111000000010011100001121121121221222111112221212112112221122111122222121122111112122222122211111111111111111111111111111", "positions_angstrom": [[5.063, 7.928, 11.515], [4.009, 0.845, 5.802], [1.232, 2.43, 11.936], [4.506, 9.771, 5.917], [3.148, 3.468, 6.27], [2.521, 4.906, 6.866], [3.15, 4.848, 9.779], [8.89, 3.032, 9.269], [5.109, 10.276, 12.629], [7.346, 7.6, 18.363], [3.068, 9.225, 19.336], [9.868, 9.745, 12.114], [1.642, 4.396, 10.09], [7.307, 5.299, 13.598], [4.387, 0.698, 13.732], [4.399, 2.02, 8.162], [7.486, 9.611, 6.109], [4.258, 2.114, 9.772], [8.265, 10.139, 18.7], [2.961, 1.294, 10.276], [7.309, 9.147, 12.009], [7.993, 0.663, 5.967], [10.472, 0.589, 6.352], [8.596, 8.468, 5.694], [5.785, 9.349, 11.512], [6.126, 5.6, 11.148], [9.773, 7.464, 6.25], [3.448, 8.718, 5.206], [9.188, 4.302, 8.38], [2.31, 1.241, 11.765], [3.411, 1.947, 6.865], [6.212, 4.672, 12.519], [0.634, 7.739, 5.361], [0.693, 3.809, 11.279], [2.069, 1.305, 7.523], [1.841, 10.194, 11.94], [1.074, 7.751, 12.769], [8.513, 9.903, 11.266], [1.178, 6.247, 13.351], [7.374, 3.096, 9.764], [2.666, 6.396, 6.158], [0.243, 10.16, 8.747], [8.747, 9.086, 9.861], [4.134, 3.659, 10.227], [0.654, 5.04, 12.345], [9.349, 5.873, 6.177], [5.803, 9.756, 9.912], [0.771, 8.976, 11.793], [0.663, 8.229, 10.329], [8.902, 1.745, 8.246], [5.512, 1.59, 10.62], [9.834, 4.478, 6.891], [3.686, 6.209, 10.425], [6.948, 2.176, 11.01], [9.831, 3.26, 10.574], [1.863, 9.152, 7.046], [10.144, 7.732, 7.827], [6.03, 9.548, 5.336], [9.42, 3.087, 6.086], [0.948, 4.583, 7.04], [9.185, 1.55, 6.645], [3.348, 5.159, 8.223], [5.209, 6.765, 10.405], [7.209, 9.273, 7.672], [2.166, 7.961, 5.932], [8.042, 0.973, 11.168], [10.164, 8.716, 9.146], [4.841, 4.481, 13.371], [1.078, 0.036, 7.408], [4.611, 9.432, 7.515], [5.838, 8.989, 8.47], [5.655, 7.423, 8.858], [9.129, 6.068, 19.165], [8.54, 5.736, 16.114], [1.669, 4.311, 24.742], [2.261, 9.29, 16.885], [5.6, 5.913, 15.644], [4.108, 0.802, 24.791], [9.781, 1.02, 19.438], [5.738, 0.868, 21.034], [1.704, 2.564, 22.785], [8.576, 8.174, 20.506], [1.668, 0.811, 24.738], [6.92, 7.806, 24.742], [0.539, 0.944, 21.119], [5.545, 4.305, 23.268], [0.297, 4.308, 23.266], [8.213, 6.054, 24.366], [8.183, 4.46, 20.766], [4.51, 0.78, 19.383], [3.412, 10.298, 14.698], [7.352, 6.38, 20.415], [2.881, 4.477, 21.107], [4.11, 4.304, 24.792], [5.545, 0.803, 23.269], [9.358, 0.807, 24.794], [1.097, 5.614, 19.61], [1.706, 9.556, 22.784], [0.104, 4.381, 17.549], [9.361, 4.306, 24.792], [9.234, 8.948, 16.624], [4.491, 7.682, 17.311], [9.676, 2.559, 22.976], [8.28, 0.91, 20.833], [8.698, 2.792, 19.103], [8.212, 9.554, 24.367], [9.682, 9.559, 22.978], [4.428, 2.554, 22.978], [1.694, 9.687, 20.664], [0.201, 6.204, 14.653], [6.955, 6.057, 22.783], [9.68, 6.056, 22.973], [5.747, 9.664, 19.066], [2.094, 3.496, 17.45], [3.015, 0.853, 20.756], [7.089, 2.658, 20.551], [8.21, 2.556, 24.369], [4.43, 9.553, 22.976], [6.956, 9.55, 22.785], [6.92, 4.308, 24.739], [1.67, 7.805, 24.736], [9.528, 8.063, 18.514], [1.706, 6.053, 22.78], [7.135, 9.578, 20.647], [6.051, 7.859, 21.158], [4.43, 6.054, 22.976], [0.294, 0.81, 23.268], [0.756, 7.377, 17.86], [3.413, 2.832, 19.121], [5.547, 3.918, 21.091], [2.688, 7.548, 18.158], [1.991, 2.633, 20.737], [9.362, 7.804, 24.788], [3.103, 5.291, 17.933], [0.297, 7.805, 23.264], [5.548, 7.803, 23.269], [2.961, 6.053, 24.364], [2.96, 2.556, 24.367], [4.11, 7.803, 24.792], [4.328, 4.748, 19.589], [2.961, 9.552, 24.366], [6.954, 2.554, 22.786], [6.917, 0.805, 24.739], [3.857, 4.953, 14.998], [0.197, 9.645, 19.331], [6.856, 3.619, 15.985], [0.26, 3.986, 21.167], [1.811, 4.372, 15.656], [10.415, 4.85, 15.749], [0.8, 2.631, 19.093], [9.844, 0.97, 17.291], [5.953, 2.2, 18.652], [1.097, 7.738, 21.155], [3.399, 1.654, 12.895], [8.557, 10.463, 17.0], [4.165, 3.361, 16.376], [5.324, 1.517, 14.75], [5.993, 8.44, 17.712], [9.809, 3.638, 14.958], [7.143, 5.214, 15.351], [6.809, 3.177, 12.258], [9.822, 4.334, 19.507], [5.997, 5.63, 19.2], [1.982, 6.134, 20.883], [6.551, 9.176, 16.406], [2.926, 0.179, 16.333], [5.76, 2.156, 16.536], [3.401, 6.706, 20.083], [1.973, 1.552, 16.62], [2.692, 6.078, 13.875], [7.316, 1.059, 16.387], [4.389, 0.655, 17.247]]}, "structure_after_r2SCAN": {"cell_angstrom": [10.5, 10.5, 30.0], "elements": "O O O Si O Si Si Si O O O O O O Si O Si Si O O O O O O Si O Si O O Si Si Si O Si O O O Si Si O O O O O O O O Si O O O Si O Si O O O O O O Si O Si O Si O Si O Si O Si O O O O O O O Hf O O O O O O Hf Hf Hf O Hf O Hf O O Hf O O O O O O O O O O Hf O O Hf O O O O Hf O Hf Hf O O O O Hf O Hf O O Hf O O O Hf Hf O O Hf Hf Hf Hf O Hf Hf O O Hf O O O O V O O O O O V O O V O V O Ta O V O V Ta O O O O O", "tags": "1010001111111110011110001100010101011111001110111010111000000010011100001121121121221222111112221212112112221122111122222121122111112122222122211111111111111111111111111111", "positions_angstrom": [[5.098, 7.833, 11.494], [4.009, 0.845, 5.802], [1.154, 2.39, 11.826], [4.506, 9.771, 5.917], [3.148, 3.468, 6.27], [2.521, 4.906, 6.866], [3.095, 4.835, 9.769], [8.85, 3.037, 9.262], [4.972, 10.193, 12.447], [7.123, 7.224, 18.017], [2.889, 8.773, 19.014], [9.818, 9.682, 12.127], [1.572, 4.392, 10.022], [7.234, 5.249, 13.525], [4.234, 0.541, 13.558], [4.399, 2.02, 8.162], [7.486, 9.611, 6.109], [4.209, 2.095, 9.762], [8.084, 9.702, 18.326], [2.91, 1.246, 10.204], [7.282, 9.13, 12.018], [7.993, 0.663, 5.967], [10.472, 0.589, 6.352], [8.596, 8.468, 5.694], [5.778, 9.263, 11.459], [6.068, 5.505, 11.079], [9.773, 7.464, 6.25], [3.448, 8.718, 5.206], [9.188, 4.302, 8.38], [2.217, 1.198, 11.668], [3.411, 1.947, 6.865], [6.11, 4.619, 12.477], [0.634, 7.739, 5.361], [0.65, 3.807, 11.233], [2.069, 1.305, 7.523], [1.768, 10.152, 11.849], [1.052, 7.722, 12.784], [8.478, 9.887, 11.262], [1.138, 6.215, 13.367], [7.328, 3.071, 9.738], [2.666, 6.396, 6.158], [0.243, 10.16, 8.747], [8.725, 9.095, 9.848], [4.04, 3.627, 10.247], [0.708, 5.021, 12.312], [9.349, 5.873, 6.177], [5.817, 9.739, 9.898], [0.718, 8.92, 11.782], [0.611, 8.178, 10.323], [8.902, 1.745, 8.246], [5.465, 1.565, 10.588], [9.834, 4.478, 6.891], [3.639, 6.194, 10.418], [6.899, 2.145, 10.982], [9.746, 3.308, 10.588], [1.863, 9.152, 7.046], [10.144, 7.732, 7.827], [6.03, 9.548, 5.336], [9.42, 3.087, 6.086], [0.948, 4.583, 7.04], [9.185, 1.55, 6.645], [3.348, 5.159, 8.223], [5.183, 6.704, 10.358], [7.209, 9.273, 7.672], [2.166, 7.961, 5.932], [8.004, 0.953, 11.158], [10.142, 8.717, 9.139], [4.757, 4.487, 13.368], [1.078, 0.036, 7.408], [4.611, 9.432, 7.515], [5.838, 8.989, 8.47], [5.655, 7.423, 8.858], [8.949, 5.655, 18.835], [8.468, 5.523, 16.043], [1.476, 3.884, 24.35], [1.986, 9.014, 16.583], [5.624, 5.693, 15.671], [3.915, 0.374, 24.4], [9.582, 0.592, 19.058], [5.54, 0.43, 20.674], [1.512, 2.137, 22.394], [8.393, 7.738, 20.147], [1.475, 0.383, 24.347], [6.728, 7.378, 24.351], [0.342, 0.531, 20.732], [5.353, 3.878, 22.877], [0.105, 3.88, 22.875], [8.021, 5.627, 23.975], [7.988, 4.033, 20.407], [4.323, 0.347, 19.037], [3.254, 10.048, 14.423], [7.163, 5.956, 20.052], [2.716, 4.076, 20.775], [3.918, 3.876, 24.401], [5.353, 0.376, 22.878], [9.166, 0.379, 24.403], [0.98, 5.087, 19.161], [1.514, 9.128, 22.393], [-0.156, 3.934, 17.187], [9.169, 3.878, 24.4], [9.037, 8.513, 16.251], [4.239, 7.476, 16.829], [9.484, 2.131, 22.585], [8.082, 0.474, 20.454], [8.484, 2.36, 18.746], [8.019, 9.126, 23.976], [9.489, 9.132, 22.587], [4.236, 2.126, 22.587], [1.486, 9.257, 20.283], [0.051, 6.102, 14.57], [6.763, 5.629, 22.391], [9.487, 5.629, 22.581], [5.555, 9.263, 18.664], [1.85, 3.126, 17.091], [2.791, 0.456, 20.332], [6.904, 2.239, 20.2], [8.018, 2.128, 23.978], [4.238, 9.125, 22.585], [6.764, 9.123, 22.394], [6.728, 3.88, 24.347], [1.477, 7.377, 24.344], [9.328, 7.63, 18.117], [1.514, 5.625, 22.388], [6.947, 9.137, 20.251], [5.85, 7.429, 20.757], [4.238, 5.626, 22.584], [0.102, 0.382, 22.877], [0.566, 6.954, 17.5], [3.163, 2.534, 18.734], [5.35, 3.538, 20.71], [2.492, 7.183, 17.746], [1.788, 2.239, 20.352], [9.169, 7.376, 24.397], [3.022, 5.041, 17.371], [0.105, 7.378, 22.872], [5.356, 7.376, 22.878], [2.769, 5.626, 23.973], [2.768, 2.128, 23.976], [3.918, 7.376, 24.401], [4.166, 4.361, 19.2], [2.769, 9.125, 23.975], [6.761, 2.127, 22.394], [6.725, 0.377, 24.347], [3.772, 4.857, 15.065], [-0.005, 9.214, 18.96], [6.769, 3.333, 15.808], [0.073, 3.579, 20.788], [1.556, 4.048, 15.331], [10.256, 4.598, 15.446], [0.578, 2.204, 18.716], [9.671, 0.532, 16.92], [5.717, 1.854, 18.381], [0.912, 7.268, 20.724], [3.281, 1.597, 12.822], [8.368, 10.038, 16.627], [4.008, 3.053, 16.11], [5.236, 1.272, 14.549], [5.808, 8.06, 17.278], [9.514, 3.572, 14.507], [7.104, 4.975, 15.254], [6.713, 3.123, 12.242], [9.617, 3.905, 19.133], [5.847, 5.184, 18.784], [1.807, 5.676, 20.466], [6.427, 8.839, 16.022], [2.695, -0.121, 16.029], [5.64, 1.902, 16.305], [3.216, 6.27, 19.653], [1.743, 1.279, 16.232], [2.602, 6.066, 14.036], [7.122, 0.715, 16.183], [4.146, 0.327, 16.939]]}, "run_times": ["melt and quench of 2 cells with the learned potential PET-MAD, 64 runs (172 atoms): 4,335 to 5,712 s each on 4 vCPUs (AMD EPYC).", "r²SCAN relaxation, 128 runs (172 atoms): 114 to 1,247 s each on 16 vCPUs (AMD EPYC, Intel Xeon).", "HSE06 single point, 4 runs (172 atoms): 740 to 2,369 s each on 16 vCPUs (AMD EPYC, Intel Xeon)."]}